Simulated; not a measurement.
{"formula": "Pd4Pt5Zn", "space_group": "P4/mmm", "property": "orbital make-up of the electronic states", "method": {"name": "r²SCAN, with Löwdin's projections of the states", "program": "our DFT code", "known_error": "In our tests on 61 crystals, our DFT code and VASP agreed within 0.05 eV on a centre and 1 point on a share nine times in ten, but another choice of orbitals often changes a share by 10 to 60% of itself, and typically moves a centre by 0.1 eV, or by 0.3 for an early metal's d and 0.7 for a metal's p."}, "notes": ["Our DFT code projects the states on free atoms' orbitals, made orthogonal by Löwdin's method, and our own script averages over energy, so counts and shares are approximate.", "A shell's centre is the mean energy of the middle 80% of its filled states, over all its element's atoms, and its marks are the means around their 10% and 90% points. Its count includes its share of the bonds, so a formally empty shell has one too.", "In our tests against measurement (in arXiv:1505.05245 and arXiv:2007.11150), r²SCAN put the d states of Zn and Cd 1.6 to 3.2 eV too high.", "Energies are from the Fermi level, and states are counted down to −12 eV, or −17 for Zn 3d. A shell may have gaps between its marks, so its centre is a mean and needn't be a level. Weight in a distant band can pull a mark far out, and the centre too.", "Densities of states are of both spins, and are converged to about 5%, except beside narrow peaks and in dips. Those at the Fermi level are averaged over about 0.1 eV, so beside a steep edge they take in its tail.", "The rest of the states lies in shells that aren't named, such as most elements' outer s, or in no orbital, as between the atoms. Most metals' empty p shells aren't projected on, so their neighbours' counts and shares take in part of that weight.", "These states are calculated without spin–orbit coupling, which would split Pt 5d."], "values": {"filled_shells": {"Pd 4d": {"electrons_per_atom": 9.2, "centre_eV": -2.72, "lower_mark_eV": -5.2, "upper_mark_eV": -0.5}, "Pt 5d": {"electrons_per_atom": 9.0, "centre_eV": -3.09, "lower_mark_eV": -5.5, "upper_mark_eV": -0.6}, "Zn 3d": {"electrons_per_atom": 10.0, "centre_eV": -7.2, "lower_mark_eV": -7.7, "upper_mark_eV": -5.9}}, "states_at_the_fermi_level_per_eV_per_atom": 1.44, "mean_states_per_eV_per_atom_in_ranges_from_the_fermi_level": {"−1.5 to 0 eV": 1.42, "−0.3 to 0 eV": 1.68, "0 to 0.3 eV": 1.04, "0 to 1.5 eV": 0.46}, "shares_at_the_fermi_level_percent": {"Pt 5d": 51, "Pd 4d": 43, "the rest": 6}, "states_at_the_fermi_level_per_eV_per_atom_of_its_element": {"Pd 4d": 1.55, "Pt 5d": 1.48, "Zn 3d": 0.017}}, "structure": {"cell": {"a": 2.774, "c": 19.345}, "sites": [["Pd", "2g", 0, 0, 0.101], ["Pd", "2g", 0, 0, 0.3042], ["Pt", "1c", 0.5, 0.5, 0], ["Pt", "2h", 0.5, 0.5, 0.2019], ["Pt", "2h", 0.5, 0.5, 0.4079], ["Zn", "1b", 0, 0, 0.5]], "relaxed_in": "r²SCAN", "starting_structure": "a calculated one from the Alexandria database"}, "ground_state": {"method": "r²SCAN", "program": "our DFT code", "energy_above_hull_meV_per_atom": 27, "magnetic_order": "none"}, "notes_on_the_results": {"notes": ["Within 1.5 eV of the Fermi level the density of states, per eV and atom and averaged over about 0.1 eV, is highest (1.72) at −0.15 eV. Within 1.5 eV of the Fermi level it is lowest (0.25) at the upper end of that range."]}, "run_times": {"this_property": ["Our DFT code, r²SCAN single point with density of states (10 atoms, 507 k-points, 2,304-point k-mesh for the density of states): 26 s on 16 vCPUs (AMD EPYC)."]}}